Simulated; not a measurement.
{"formula": "Cs2LiCr(CN)6", "space_group": "Fm-3m", "property": "relaxed structure and formation energy", "method": {"name": "r²SCAN", "program": "dft", "known_error": "On compounds other than oxides and halides in our tests, it missed measured formation enthalpies by 0.06 eV per atom and volumes by 1.6% on average. Its competing phases and elements may have used one too. Put on one zero, their energies agreed within 0.13 meV per atom in nine of ten, but about one magnetic run in fifty ended in another state."}, "notes": ["A learned potential took the relaxation's first steps, and DFT finished it. No distortion of lower symmetry was looked for, except any that an order of spins or orbitals brings, so the crystal may be unstable against one.", "The hull is built from a list of measured and predicted phases of these elements, in the same method. Most of those were relaxed by a learned potential and then loosely by DFT, which in a few left the potential's cell as it was.", "In our tests the cohesive energies of 22 transition metals missed by 0.4 eV per atom on average, and a compound carries its elements' errors in proportion.", "Its gap is called direct or indirect in the zone of the magnetic cell, which is twice as large as the crystal's primitive cell and folds its bands.", "r²SCAN can choose the wrong magnetic order, or give one to a crystal that really has none."], "caution": "Some of these results are doubtful; see the notes after them.", "structure": {"cell": {"a": 10.765}, "sites": [["Cs", "8c", 0.25, 0.25, 0.25], ["Li", "4a", 0, 0, 0], ["Cr", "4b", 0.5, 0.5, 0.5], ["C", "24e", 0.3106, 0, 0], ["N", "24e", 0.2026, 0, 0]], "relaxed_in": "r²SCAN", "before_relaxation": {"source": "a calculated one from the Materials Project", "space_group": "Fm-3m", "cell": {"a": 10.875}, "sites": [["Cs", "8c", 0.25, 0.25, 0.25], ["Li", "4a", 0, 0, 0], ["Cr", "4b", 0.5, 0.5, 0.5], ["C", "24e", 0.3127, 0, 0], ["N", "24e", 0.2045, 0, 0]]}}, "values": {"formation_energy_eV_per_atom": -0.247, "energy_above_hull_meV_per_atom": 163, "cohesive_energy_eV_per_atom": 5.3, "band_gap_eV": 2.77, "gap_is_direct": false, "least_direct_gap_eV": 2.88, "density_g_per_cm3": 2.56, "volume_Å3_per_atom": 19.49, "magnetic_order": "antiferromagnetic", "kind_of_order_is_decided_in_this_method": true, "net_moment_μB_per_formula_unit": 0.0, "dimensions_of_bonding": 3, "is_polar": false, "nearest_neighbours_Å": {"C–N": 1.16, "Cr–C": 2.04, "Li–N": 2.18, "Cs–N": 3.84}, "neighbours": {"Cs": "12 N at 3.84 Å and 12 C at 3.86 Å", "Li": "6 N at 2.18 Å [LiN₆ octahedron]", "Cr": "6 C at 2.04 Å [CrC₆ octahedron]", "C": "1 N at 1.16 Å, 1 Cr at 2.04 Å (N–C–Cr 180°) and 4 Cs at 3.86 Å", "N": "1 C at 1.16 Å, 1 Li at 2.18 Å and 4 Cs at 3.84 Å"}, "lowest_mixture_of_other_formulas": [{"formula": "CsC2N3", "space_group": "P1", "share_of_atoms": 0.375, "formation_energy_eV_per_atom": -0.25, "structure_is_from": "our own calculations"}, {"formula": "C", "share_of_atoms": 0.188}, {"formula": "Cs2CN2", "space_group": "C2/m", "share_of_atoms": 0.156, "formation_energy_eV_per_atom": -0.566, "structure_is_from": "the Materials Project"}, {"formula": "Li2CN2", "space_group": "I4/mmm", "share_of_atoms": 0.156, "formation_energy_eV_per_atom": -0.765, "structure_is_from": "the Materials Project"}, {"formula": "CrN", "space_group": "Fm-3m", "share_of_atoms": 0.125, "formation_energy_eV_per_atom": -0.862, "structure_is_from": "the Materials Project"}], "energy_above_that_mixture_meV_per_atom": 163}, "measured": ["Measured on Cs2LiCrC6N6 (P21/c): volume 19.45 Å³/atom (diffraction)."], "notes_on_the_results": {"notes": ["The formation energy is relative to bcc Cs, bcc Li, antiferromagnetic bcc Cr, graphite and N₂ molecules.", "Another structure of this formula, one from the Materials Project in space group P4/mnc, lies 2 meV per atom below the crystal, which counts as a tie, and its volume is about 2% smaller.", "The relaxed crystal is itself among the listed phases, one from the Materials Project, and the Materials Project or the COD lists a sample in its space group.", "Without a U, the gap in r²SCAN of a compound with moments on an open d shell can be several times too narrow."]}, "run_times": {"relaxation_and_ground_state": ["r²SCAN single point, 4 runs (16 atoms): from 3 s (3×3×3 k-mesh, light settings) to 7 s (4×4×4 k-mesh, spin-polarised, light settings) on 4 vCPUs, summing to 21 s.", "r²SCAN single point, 2 runs (32 atoms, 32 k-points, spin-polarised, light settings): 9 s each on 16 vCPUs (AMD EPYC).", "r²SCAN relaxation, 3 runs (16 atoms, spin-polarised): from 8 s (3×3×3 k-mesh, 6 steps) to 14 s (128 k-points, 2 steps) on 4 vCPUs, summing to 30 s.", "r²SCAN relaxation (32 atoms, 64 k-points, spin-polarised, 2 steps): 18 s on 16 vCPUs (AMD EPYC).", "r²SCAN single point with band energies (32 atoms, 64 k-points, bands at 29 k-points, spin-polarised): 73 s on 4 vCPUs (Intel Xeon 6975P-C).", "r²SCAN single point with band energies (32 atoms, 64 k-points, bands at 15 k-points, spin-polarised): 23 s on 16 vCPUs (Intel Xeon).", "Together these used 24 vCPU-minutes."]}}